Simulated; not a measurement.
{"formula": "BiMgCo3O8", "space_group": "R-3m", "property": "phonon spectrum", "method": {"name": "harmonic phonons by finite displacements in r²SCAN+U", "program": "The DFT code for the forces and phonopy 4.13 for the interpolation, with our own scripts for the force constants and sums", "known_error": "In our tests of r²SCAN on insulators without moments, the highest optical frequency at Γ, without any longitudinal shift, was typically 1.3% from the measured one (91 crystals) and the entropy at 298 K 1.2% (62), with nine in ten within about 6 and 4%, but one soft polar mode was 30% too low."}, "notes": ["The force constants are from frozen waves at 4 distinct wavevectors, on a superlattice that is at least 11 Å across.", "The sums over the modes are given whether or not the crystal survives to each temperature, and leave out anharmonicity and thermal expansion.", "An instability between the calculated wavevectors could be missed, as could a weak one to a uniform strain.", "The Debye temperature is that of a Debye spectrum with the same mean frequency, and can lie far from the usual one, which rests on the sound waves.", "The dispersion's lines are in the reciprocal axes of the conventional cell, and run from Γ up to the wave that doubles the primitive cell. A point with * is interpolated, which is least sure for the lowest branches, and can make a real mode imaginary. Without the LO–TO splitting, its longitudinal modes may be too low at ζ = 0, and any interpolated point is less sure.", "Wavevectors q are in the reciprocal axes of the conventional cell.", "The vibrations are calculated without spin–orbit coupling, which can shift them with such heavy atoms.", "The remaining notes are on the crystal's structure and ground state.", "In a compound of low-spin Fe, Co or Ni without moments, the gap in r²SCAN+U can be too wide as well as too narrow."], "caution": "Some of these results are doubtful; see the notes after them.", "structure": {"cell": {"a": 5.706, "c": 15.498}, "sites": [["Bi", "3a", 0, 0, 0], ["Mg", "3b", 0, 0, 0.5], ["Co", "9d", 0.5, 0, 0.5], ["O", "6c", 0, 0, 0.229], ["O", "18h", 0.1552, 0.8448, 0.0993]], "relaxed_in": "r²SCAN+U (U = 2.3 eV on Co)", "starting_structure": "a calculated one from the Materials Project"}, "values": {"has_imaginary_modes": false, "highest_frequency_cm-1": 672, "optical_frequencies_at_gamma_cm-1": [114, 114, 203, 226, 237, 295, 295, 315, 315, 401, 401, 425, 450, 455, 455, 482, 484, 484, 492, 492, 504, 504, 527, 527, 531, 532, 556, 560, 560, 565, 565, 620, 620, 623, 645, 653], "frequencies_at_zone_boundary_cm-1": {"q = (0, 1/2, 1)": [52, 99, 151, 154, 173, 216, 220, 233, 249, 298, 310, 319, 355, 362, 403, 443, 480, 481, 493, 494, 499, 506, 515, 519, 522, 522, 523, 528, 537, 557, 563, 566, 570, 575, 594, 598, 616, 649, 665], "q = (0, 0, 3/2)": [80, 80, 114, 114, 147, 194, 223, 236, 302, 302, 320, 320, 404, 404, 434, 443, 443, 444, 485, 485, 486, 496, 496, 503, 503, 518, 520, 520, 526, 558, 558, 558, 560, 560, 624, 624, 627, 640, 661], "q = (1/2, 0, 1/2)": [86, 87, 130, 150, 196, 210, 213, 223, 255, 288, 312, 315, 355, 368, 405, 459, 468, 488, 493, 496, 504, 506, 506, 516, 516, 523, 523, 527, 536, 557, 561, 563, 574, 589, 594, 602, 632, 641, 672]}, "dispersion_cm-1": {"(ζ, 0, 0)": {"ζ = 0": [0, 0, 0, 114, 114, 203, 226, 237, 295, 295, 315, 315, 401, 401, 425, 450, 455, 455, 482, 484, 484, 492, 492, 504, 504, 527, 527, 531, 532, 556, 560, 560, 565, 565, 620, 620, 623, 645, 653], "ζ = 3/4*": [84, 97, 113, 136, 157, 194, 224, 234, 277, 295, 311, 326, 374, 385, 419, 450, 457, 467, 486, 493, 497, 499, 505, 505, 512, 520, 520, 530, 541, 546, 554, 561, 562, 580, 614, 616, 629, 636, 664], "ζ = 3/2": [52, 99, 151, 154, 173, 216, 220, 233, 249, 298, 310, 319, 355, 362, 403, 443, 480, 481, 493, 494, 499, 506, 515, 519, 522, 522, 523, 528, 537, 557, 563, 566, 570, 575, 594, 598, 616, 649, 665]}, "(ζ, ζ, 0)": {"ζ = 0": [0, 0, 0, 114, 114, 203, 226, 237, 295, 295, 315, 315, 401, 401, 425, 450, 455, 455, 482, 484, 484, 492, 492, 504, 504, 527, 527, 531, 532, 556, 560, 560, 565, 565, 620, 620, 623, 645, 653], "ζ = 1/3*": [71, 106, 129, 169, 194, 220, 229, 233, 241, 266, 290, 348, 355, 371, 372, 468, 476, 482, 496, 496, 499, 506, 512, 515, 518, 520, 527, 529, 540, 563, 563, 568, 570, 576, 596, 598, 628, 641, 669], "ζ = 1/2": [52, 99, 151, 154, 173, 216, 220, 233, 249, 298, 310, 319, 355, 362, 403, 443, 480, 481, 493, 494, 499, 506, 515, 519, 522, 522, 523, 528, 537, 557, 563, 566, 570, 575, 594, 598, 616, 649, 665]}, "(0, 0, ζ)": {"ζ = 0": [0, 0, 0, 114, 114, 203, 226, 237, 295, 295, 315, 315, 401, 401, 425, 450, 455, 455, 482, 484, 484, 492, 492, 504, 504, 527, 527, 531, 532, 556, 560, 560, 565, 565, 620, 620, 623, 645, 653], "ζ = 3/4*": [55, 55, 95, 114, 114, 210, 218, 236, 299, 299, 317, 317, 402, 402, 429, 447, 451, 451, 482, 482, 484, 495, 495, 503, 503, 525, 525, 525, 529, 556, 556, 557, 567, 567, 621, 621, 628, 637, 659], "ζ = 3/2": [80, 80, 114, 114, 147, 194, 223, 236, 302, 302, 320, 320, 404, 404, 434, 443, 443, 444, 485, 485, 486, 496, 496, 503, 503, 518, 520, 520, 526, 558, 558, 558, 560, 560, 624, 624, 627, 640, 661]}}, "density_of_states": {"bin_width_cm-1": 40, "percent_of_modes": [0, 2, 4, 4, 3, 7, 3, 5, 4, 4, 2, 6, 20, 15, 10, 7, 4]}, "mean_frequency_cm-1": 425, "mean_frequency_by_element_cm-1": {"Bi": 138, "Mg": 326, "Co": 360, "O": 498}, "debye_temperature_of_the_mean_frequency_K": 816, "widest_gap_cm-1": 0, "zero_point_energy_meV_per_atom": 79.1, "vibrational_free_energy_meV_per_atom": {"50 K": 79, "100 K": 78, "200 K": 72, "298 K": 61, "600 K": -8, "1000 K": -154}, "vibrational_entropy_J_per_K_mol_atoms": {"50 K": 0.7, "100 K": 2.7, "200 K": 8.4, "298 K": 14.4, "600 K": 28.7, "1000 K": 40.7}, "isochoric_heat_capacity_J_per_K_mol_atoms": {"50 K": 1.6, "100 K": 4.7, "200 K": 12.4, "298 K": 17.4, "600 K": 22.6, "1000 K": 24.1}, "isochoric_specific_heat_at_298_K_J_per_g_K": 0.421, "mean_on_site_force_constant_N_per_m": {"Bi": 325, "Mg": 170, "Co": 536, "O": 248}, "rms_displacement_along_one_axis_at_298_K_Å": {"Bi": 0.061, "Mg": 0.075, "Co": 0.053, "O": 0.067}, "rms_displacement_along_one_axis_at_0_K_Å": {"Bi": 0.027, "Mg": 0.05, "Co": 0.032, "O": 0.05}, "rms_displacement_by_axis_at_298_K_Å": {"Bi": {"c": 0.048, "perpendicular to c": 0.066}, "Mg": {"c": 0.096, "perpendicular to c": 0.062}, "Co": {"c": 0.058, "perpendicular to c": 0.051}, "O": {"c": 0.071, "perpendicular to c": 0.065}}}, "ground_state": {"method": "r²SCAN+U", "program": "dft", "energy_above_hull_meV_per_atom": 86, "magnetic_order": "none"}, "notes_on_the_results": {"notes": ["With so small a gap the electrons are smeared by 0.15 eV, as a metal's are, which can put some of them across it.", "The band gap in r²SCAN+U is too small for Born charges, so the LO–TO splitting is left out near Γ, and the top of each band of modes may be too low. So may the highest frequency, and any gap between the bands may be too wide or not be real.", "The zone's boundary is listed only where a wave doubles the cell. The softest mode there has 71% of its kinetic energy on Bi, 11% on O and 10% on Mg. Mg moves furthest.", "The spectrum has no gap wider than 6 cm⁻¹.", "The remaining notes are on the crystal's structure and ground state.", "Learned potentials relaxed some other structures of this formula and put them higher, and DFT didn't calculate them, so one may still be lower."]}, "run_times": {"this_property": ["r²SCAN+U single point (13 atoms, 400 k-points): 10 s on 4 vCPUs (AMD EPYC).", "r²SCAN+U single point, 45 runs: from 13 s (13 atoms, 400 k-points) to 1.8 min (26 atoms, 200 k-points) on 16 vCPUs, summing to 37 min.", "phonopy, phonon spectrum and thermal properties from given force constants (13 atoms): 2 s on 4 vCPUs (AMD EPYC).", "phonopy, phonon density of states from given force constants (13 atoms): 2 s on 4 vCPUs (AMD EPYC).", "phonopy, phonon dispersion from given force constants (13 atoms): 2 s on 4 vCPUs (AMD EPYC).", "Together these used 9.9 vCPU-hours."]}}